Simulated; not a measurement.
{"formula": "CoIr7", "space_group": "Fm-3m", "property": "magnetic ground state among collinear orders", "method": {"name": "r²SCAN", "program": "dft", "known_error": "On metals of V to Ni other than oxides and halides in our tests, it told rightly whether a magnet has a net moment or is an antiferromagnet in 82 of 96, made strong magnets' net moments 14% too large on average, and gave moments to 13 of 22 that have no magnetic order. Its competing phases and elements may have used one too. Put on one zero, their energies agreed within 0.13 meV per atom in nine of ten, but about one magnetic run in fifty ended in another state."}, "notes": ["The moments are spins alone, and a site's is that within a sphere whose radius is about 0.4 of its atom's shortest bond.", "A label such as Ir2 counts that element's sites, in the structure's order.", "The values with spin–orbit coupling rest on a further run, with no atom moved and the spins started along c. All the others leave it out.", "Moments that are too large can reverse the polarisation's sign, as they do in iron.", "r²SCAN puts the magnetic metals Cr, Fe and Co too low in energy beside many of their compounds, so one that has been made can seem unstable, most of all where that element is among its competing phases.", "In our tests r²SCAN made most magnetic metals' net moments too large, a few by over half. A weak moment can be several times too large, and even a large one may not be real."], "caution": "Some of these results are doubtful; see the notes after them.", "values": {"magnetic_order": "ferromagnetic", "kind_of_order_is_decided_in_this_method": false, "net_moment_μB_per_formula_unit": 3.36, "magnetisation_T": 0.35, "site_moments_μB": {"Co": 2.28, "Ir2": 0.2}, "spin_polarisation_at_fermi_level_percent": -11, "with_spin_orbit": {"sizes_of_spin_moments_μB": {"Co": 2.2, "Ir": {"from": 0.01, "to": 0.17}}, "net_spin_moment_μB_per_formula_unit": 3.07}, "without_it_on_the_same_k_points": {"sizes_of_spin_moments_μB": {"Co": 2.24, "Ir": {"from": 0.03, "to": 0.17}}, "net_spin_moment_μB_per_formula_unit": 3.07}, "list_of_orders": [{"order": "spins opposed in 2/3 of the Co–Co pairs at 5.40 Å", "energy_meV_per_magnetic_atom": -24}, {"order": "parallel spins", "energy_meV_per_magnetic_atom": 0}, {"order": "spins opposed in half of the Co–Co pairs at 5.40 Å", "energy_meV_per_magnetic_atom": 15.1}, {"order": "no moments", "energy_meV_per_magnetic_atom": 513}]}, "structure": {"cell": {"a": 7.643}, "sites": [["Co", "4a", 0, 0, 0], ["Ir", "4b", 0.5, 0.5, 0.5], ["Ir", "24d", 0, 0.25, 0.25]], "relaxed_in": "r²SCAN", "starting_structure": "a calculated one from the Alexandria database"}, "ground_state": {"method": "r²SCAN", "program": "dft", "energy_above_hull_meV_per_atom": 1}, "notes_on_the_results": {"notes": ["By their coarse meshes of k-points, the list's energies can be several meV off.", "The polarisation is averaged over about 0.1 eV, and is negative since it favours the minority spin.", "The magnetic order is undecided, since the lowest states are too close to rank with confidence. One of them has opposed spins and no net moment, and the values are for another.", "This is the lowest state found from four collinear starts. The list's distances and energies, per Co, are from rougher runs with fewer k-points, on the structure relaxed from parallel spins. With the two compared states relaxed and with the full k-points, the best other state lies 2.6 meV per Co higher.", "The list's differences are far larger than the final runs', so its states probably have other fillings of the orbitals, and those differences aren't couplings of the spins."]}}